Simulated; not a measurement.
{"material": "amorphous SiO₂/largely crystalline HfO₂ with an oxide layer of 50% La and 50% Zr", "family": "dipole layers between amorphous silica and largely crystalline hafnia", "design": {"dopant": "Zr", "codopant": "La", "share": 50}, "added_cations_1e14_per_cm2": {"La": 3.63, "Zr": 3.63}, "method": "Learned potentials made this structure. NEP89 quenched the two films, and PET-MAD relaxed them, and then, with every mass set to 25 u, melted the middle of the stack at 5000 K, held it at 3200 K for 4.5 ps, cooled it to 1400 K in 9 ps and then to 100 K, and relaxed it. r²SCAN at 500 eV (PAW, Γ point, dipole correction) then relaxed it for up to 12 steps, towards 0.12 eV/Å. Atoms tagged 0 stayed where the potentials put them, and those tagged 2 moved as one body. The undoped stacks' and crystalline oxides' values were calculated beforehand in the DFT code, with the same PAW files. A threshold shift is the vacuum step of a blank, which is the same stack with a layer of HfO₂, less this stack's.", "check_against_measurements": "This method missed its check: for six elements, differences between mean shifts were 0.32 V off, where 0.25 was allowed and predicting no change gives 0.44. That supports a large change's direction, and not its size. The other quantities are unchecked. No measured shift was compared for Zr.", "limits": "There is no silicon channel, gate metal or fixed charge, and the layer was put at the interface by hand. The potentials have no explicit long-range electrostatics. PET-MAD's energies favour large dipoles more than r²SCAN's do, so it probably exaggerates differences between layers. The slab's free faces can set its gap. The melt's height is fixed by an assumed volume for each oxide, which the added thickness mostly repeats.", "note": "This is one small glass. Its step scatters from glass to glass by 0.6 to 1.2 V, depending on the layer, so only the mean of many is a prediction. A state's shares are as the DFT code divides it among the atoms, and another division would give other shares.", "zero_of_the_shifts": "The blank only adds HfO₂ to HfO₂, which should shift nothing, yet its vacuum step lies 0.26 ± 0.05 V from that of the stack with no layer, for an unknown cause. So the zero of these shifts is unsure by about that much, and those from the blank were mostly more negative than the measured ones.", "threshold_shift_of_all_cells_V": {"mean": -0.437, "standard_error": 0.067, "cells": 128, "mean_from_the_stack_with_no_layer": -0.173}, "r2SCAN": {"vacuum_step_hafnia_less_silica_eV": -0.919, "slab_gap_eV": 4.061, "highest_filled_state_shares": {"O": 0.94, "Si": 0.0, "Hf": 0.02, "Zr": 0.01, "La": 0.03}, "lowest_empty_state_shares": {"O": 0.39, "Si": 0.0, "Hf": 0.51, "Zr": 0.1, "La": 0.0}, "threshold_shift_V": -0.371, "largest_force_left_eV_per_angstrom": 0.095, "dopants": {"La": {"effective_coordination_number": 5.23, "oxygen_bond_angstrom": 2.417, "share_of_its_oxygens_on_Si": 0.11, "share_of_its_oxygens_on_Hf": 0.78}, "Zr": {"effective_coordination_number": 5.18, "oxygen_bond_angstrom": 2.065, "share_of_its_oxygens_on_Si": 0.16, "share_of_its_oxygens_on_Hf": 0.74}}, "Si_O_Si_bridges": 46, "oxygens_on_one_Si": 4, "O_O_bonds": 0}, "structure_from_the_learned_potentials": {"cell_angstrom": [10.5, 10.5, 30.0], "elements": "O Si O Si O O O Si Si Si Si O O O O O O O Si O O O O O O O O Si Si O O O Si Si Si Si O O O O O Si O Si Si O O Si O O O Si Si Si O O Si O O O O O O O O O O Si Si O O Si O O O Hf Hf O O O O Hf Hf O O Hf O O O Hf Hf O Hf O O O O O O Hf Hf Hf O Hf Hf O O O O O O O O O Hf Hf Hf O O O O Hf Hf O O O Hf O O Hf O Hf Hf O Hf O O O O Hf O O O O O Zr La O Zr Zr O O La O La O O O O O O O O La Zr O", "tags": "0001110010001000011100110010001011000011000011100001111111001111101111101221112211222212211111211122221112111111111222212222221111212121221222221111111111111111111111", "positions_angstrom": [[5.39, 8.342, 6.122], [2.246, 3.444, 6.206], [2.34, 6.485, 8.19], [2.493, 9.375, 11.663], [9.195, 5.376, 10.948], [5.297, 6.697, 12.854], [1.194, 2.421, 5.488], [0.856, 8.887, 6.704], [7.894, 4.642, 10.345], [4.861, 2.137, 6.82], [2.404, 6.354, 6.561], [0.125, 1.775, 7.814], [9.743, 9.218, 10.575], [1.341, 10.381, 6.267], [5.27, 7.155, 8.438], [6.27, 3.005, 6.832], [5.158, 4.375, 8.681], [2.693, 4.882, 13.714], [2.433, 1.928, 11.173], [0.038, 4.376, 13.472], [3.773, 2.955, 5.914], [7.704, 4.504, 8.716], [8.856, 10.037, 12.943], [3.641, 7.133, 20.226], [3.962, 6.274, 6.192], [1.108, 8.76, 8.302], [2.318, 8.274, 10.452], [6.443, 4.4, 7.685], [5.823, 9.786, 6.736], [7.312, 9.922, 6.147], [7.488, 10.435, 10.736], [1.628, 7.661, 5.966], [6.366, 5.458, 12.611], [6.592, 2.697, 11.848], [0.986, 2.712, 8.794], [5.941, 8.342, 9.293], [6.418, 5.698, 6.693], [5.719, 9.681, 8.364], [3.38, 3.111, 10.529], [1.057, 9.601, 12.406], [4.353, 1.982, 8.372], [0.433, 1.247, 6.31], [5.031, 0.62, 6.262], [8.786, 10.09, 6.7], [10.026, 9.116, 12.175], [5.208, 8.371, 10.709], [3.608, 8.713, 12.695], [1.553, 7.498, 9.204], [9.752, 8.802, 6.437], [9.444, 0.815, 5.848], [1.853, 4.984, 5.871], [1.544, 4.206, 12.87], [0.198, 5.201, 10.393], [5.127, 8.238, 12.311], [3.038, 0.41, 11.384], [1.855, 2.602, 12.523], [7.351, 10.379, 12.356], [5.735, 2.394, 10.526], [0.121, 3.906, 9.441], [8.699, 10.322, 8.315], [7.558, 8.193, 9.449], [6.678, 5.519, 11.003], [5.9, 3.86, 12.803], [0.323, 6.634, 9.687], [1.348, 1.709, 10.001], [2.088, 3.343, 7.805], [1.396, 5.021, 11.43], [8.42, 9.559, 9.707], [4.644, 3.049, 9.527], [7.965, 3.233, 11.184], [6.795, 1.367, 12.782], [5.295, 6.881, 6.836], [5.335, 5.48, 18.42], [7.783, 0.553, 24.508], [7.455, 9.303, 22.694], [5.631, 9.32, 16.908], [9.318, 2.424, 20.501], [6.28, 7.609, 20.829], [10.224, 0.558, 24.457], [4.926, 9.31, 22.498], [0.19, 9.164, 18.233], [10.182, 5.705, 16.951], [1.092, 4.053, 22.983], [2.532, 4.052, 24.509], [4.973, 7.558, 24.456], [8.929, 5.803, 24.083], [6.033, 4.061, 20.886], [7.783, 4.053, 24.512], [2.206, 2.303, 22.695], [2.125, 2.273, 20.251], [7.334, 9.268, 19.892], [0.27, 6.179, 18.811], [5.486, 2.282, 20.02], [7.553, 2.343, 19.367], [2.533, 0.552, 24.509], [4.013, 0.002, 16.651], [8.862, 7.907, 20.286], [0.866, 0.709, 20.91], [7.455, 2.305, 22.696], [3.677, 5.803, 24.084], [3.678, 9.302, 24.083], [6.342, 4.055, 22.984], [7.072, 3.338, 16.089], [9.687, 6.069, 20.481], [0.046, 9.408, 20.212], [2.205, 9.303, 22.695], [7.526, 9.004, 17.921], [1.95, 1.339, 18.473], [10.274, 2.642, 18.817], [8.819, 4.321, 20.688], [2.48, 5.567, 17.736], [5.308, 7.658, 15.938], [1.019, 0.298, 16.148], [6.198, 0.358, 20.828], [3.824, 4.074, 17.723], [1.092, 0.553, 22.984], [8.929, 2.304, 24.085], [10.224, 4.059, 24.453], [10.178, 2.31, 22.499], [0.727, 6.352, 15.311], [7.784, 7.553, 24.508], [1.093, 7.554, 22.981], [8.928, 9.303, 24.084], [2.533, 7.552, 24.507], [10.177, 9.312, 22.497], [10.176, 5.812, 22.498], [4.134, 9.518, 20.527], [2.598, 8.07, 17.208], [5.264, 9.314, 18.967], [2.1, 7.19, 18.956], [2.205, 5.802, 22.694], [2.244, 10.019, 17.503], [6.342, 7.553, 22.983], [3.754, 0.978, 20.498], [6.342, 0.553, 22.982], [0.99, 3.8, 20.92], [7.455, 5.802, 22.697], [10.224, 7.558, 24.454], [8.878, 0.097, 20.184], [3.678, 2.302, 24.085], [4.928, 2.309, 22.5], [4.973, 4.057, 24.456], [4.974, 0.555, 24.455], [4.926, 5.812, 22.499], [4.638, 4.639, 15.953], [8.322, 3.05, 17.563], [6.67, 5.766, 16.324], [6.293, 9.245, 12.868], [5.26, 5.907, 20.315], [9.63, 6.08, 13.938], [2.595, 2.976, 16.529], [0.87, 7.515, 20.835], [5.266, 2.012, 15.643], [7.579, 5.681, 13.639], [9.161, 9.798, 16.387], [8.413, 5.111, 17.882], [8.83, 6.714, 15.772], [5.18, 2.423, 18.018], [2.358, 9.303, 19.56], [6.673, 0.111, 15.856], [9.895, 7.641, 12.774], [10.169, 3.83, 16.426], [9.223, 1.406, 16.767], [3.108, 6.396, 15.345], [0.802, 2.177, 16.948], [3.656, 3.553, 19.789]]}, "structure_after_r2SCAN": {"cell_angstrom": [10.5, 10.5, 30.0], "elements": "O Si O Si O O O Si Si Si Si O O O O O O O Si O O O O O O O O Si Si O O O Si Si Si Si O O O O O Si O Si Si O O Si O O O Si Si Si O O Si O O O O O O O O O O Si Si O O Si O O O Hf Hf O O O O Hf Hf O O Hf O O O Hf Hf O Hf O O O O O O Hf Hf Hf O Hf Hf O O O O O O O O O Hf Hf Hf O O O O Hf Hf O O O Hf O O Hf O Hf Hf O Hf O O O O Hf O O O O O Zr La O Zr Zr O O La O La O O O O O O O O La Zr O", "tags": "0001110010001000011100110010001011000011000011100001111111001111101111101221112211222212211111211122221112111111111222212222221111212121221222221111111111111111111111", "positions_angstrom": [[5.39, 8.342, 6.122], [2.246, 3.444, 6.206], [2.34, 6.485, 8.19], [2.499, 9.373, 11.657], [9.187, 5.385, 10.934], [5.281, 6.683, 12.817], [1.194, 2.421, 5.488], [0.856, 8.887, 6.704], [7.892, 4.639, 10.343], [4.861, 2.137, 6.82], [2.404, 6.354, 6.561], [0.125, 1.775, 7.814], [9.745, 9.215, 10.567], [1.341, 10.381, 6.267], [5.27, 7.155, 8.438], [6.27, 3.005, 6.832], [5.158, 4.375, 8.681], [2.696, 4.803, 13.655], [2.436, 1.912, 11.152], [0.001, 4.324, 13.427], [3.773, 2.955, 5.914], [7.704, 4.504, 8.716], [8.867, 10.049, 12.929], [3.682, 7.008, 20.148], [3.962, 6.274, 6.192], [1.108, 8.76, 8.302], [2.319, 8.267, 10.45], [6.443, 4.4, 7.685], [5.823, 9.786, 6.736], [7.312, 9.922, 6.147], [7.486, 10.436, 10.735], [1.628, 7.661, 5.966], [6.348, 5.444, 12.582], [6.585, 2.688, 11.836], [0.986, 2.712, 8.794], [5.941, 8.342, 9.293], [6.418, 5.698, 6.693], [5.719, 9.681, 8.364], [3.384, 3.108, 10.527], [1.063, 9.603, 12.396], [4.353, 1.982, 8.372], [0.433, 1.247, 6.31], [5.031, 0.62, 6.262], [8.786, 10.09, 6.7], [10.03, 9.119, 12.167], [5.204, 8.377, 10.702], [3.617, 8.72, 12.687], [1.553, 7.498, 9.204], [9.752, 8.802, 6.437], [9.444, 0.815, 5.848], [1.853, 4.984, 5.871], [1.509, 4.17, 12.84], [0.19, 5.207, 10.385], [5.128, 8.23, 12.303], [3.053, 0.402, 11.371], [1.794, 2.569, 12.472], [7.356, 10.373, 12.357], [5.742, 2.368, 10.507], [0.121, 3.906, 9.441], [8.699, 10.322, 8.315], [7.557, 8.197, 9.44], [6.668, 5.515, 10.975], [5.87, 3.851, 12.76], [0.316, 6.636, 9.67], [1.378, 1.686, 9.961], [2.088, 3.343, 7.805], [1.385, 5.03, 11.419], [8.42, 9.562, 9.711], [4.649, 3.045, 9.53], [7.96, 3.229, 11.18], [6.781, 1.358, 12.777], [5.295, 6.881, 6.836], [5.388, 5.299, 18.351], [7.805, 0.376, 24.416], [7.477, 9.126, 22.602], [5.656, 9.19, 16.82], [9.337, 2.203, 20.422], [6.294, 7.436, 20.737], [10.246, 0.381, 24.365], [4.948, 9.132, 22.406], [0.182, 9.046, 18.144], [10.176, 5.622, 16.898], [1.115, 3.876, 22.891], [2.554, 3.875, 24.418], [4.995, 7.38, 24.364], [8.951, 5.626, 23.991], [6.056, 3.885, 20.796], [7.805, 3.876, 24.42], [2.228, 2.126, 22.603], [2.163, 2.093, 20.167], [7.356, 9.084, 19.804], [0.329, 6.006, 18.737], [5.513, 2.102, 19.935], [7.579, 2.168, 19.284], [2.555, 0.375, 24.417], [4.036, -0.138, 16.55], [8.888, 7.72, 20.174], [0.873, 0.546, 20.811], [7.477, 2.127, 22.604], [3.7, 5.625, 23.992], [3.7, 9.124, 23.991], [6.365, 3.877, 22.892], [7.124, 3.237, 16.038], [9.717, 5.871, 20.389], [0.063, 9.236, 20.122], [2.227, 9.126, 22.603], [7.542, 8.858, 17.822], [1.964, 1.194, 18.373], [10.274, 2.466, 18.735], [8.875, 4.12, 20.61], [2.583, 5.446, 17.687], [5.302, 7.531, 15.871], [1.034, 0.163, 16.05], [6.223, 0.176, 20.737], [3.851, 3.907, 17.642], [1.114, 0.376, 22.892], [8.951, 2.126, 23.993], [10.246, 3.881, 24.362], [10.2, 2.133, 22.407], [0.716, 6.275, 15.245], [7.806, 7.376, 24.417], [1.115, 7.376, 22.889], [8.95, 9.126, 23.992], [2.555, 7.374, 24.415], [10.199, 9.135, 22.406], [10.198, 5.635, 22.406], [4.158, 9.327, 20.435], [2.536, 7.93, 17.111], [5.276, 9.156, 18.866], [2.132, 7.048, 18.888], [2.227, 5.624, 22.603], [2.262, 9.888, 17.399], [6.364, 7.376, 22.891], [3.774, 0.796, 20.414], [6.364, 0.375, 22.891], [1.047, 3.635, 20.827], [7.478, 5.625, 22.605], [10.246, 7.381, 24.362], [8.89, -0.084, 20.11], [3.7, 2.125, 23.993], [4.95, 2.132, 22.409], [4.995, 3.88, 24.364], [4.996, 0.378, 24.363], [4.948, 5.635, 22.408], [4.666, 4.483, 15.876], [8.374, 2.946, 17.521], [6.682, 5.644, 16.288], [6.307, 9.225, 12.856], [5.266, 5.727, 20.237], [9.629, 6.055, 13.906], [2.602, 2.849, 16.453], [0.901, 7.347, 20.745], [5.333, 1.882, 15.574], [7.568, 5.651, 13.593], [9.163, 9.678, 16.287], [8.445, 5.015, 17.853], [8.828, 6.673, 15.726], [5.21, 2.248, 17.932], [2.376, 9.149, 19.454], [6.712, -0.042, 15.742], [9.894, 7.652, 12.774], [10.206, 3.753, 16.398], [9.241, 1.326, 16.63], [3.129, 6.28, 15.327], [0.804, 2.046, 16.864], [3.692, 3.379, 19.698]]}, "run_times": ["melt and quench of 2 cells with the learned potential PET-MAD, 64 runs (166 atoms): 2,901 to 5,282 s each on 4 vCPUs (AMD EPYC, Intel Xeon).", "r²SCAN relaxation, 128 runs (166 atoms): 140 to 1,942 s each on 16 vCPUs (AMD EPYC, Intel Xeon).", "HSE06 single point, 4 runs (166 atoms): 425 to 568 s each on 16 vCPUs (AMD EPYC)."]}